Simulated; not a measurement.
{"material": "amorphous Zr₅₇Ta₄₃ oxide", "nominal_atomic_percent": {"O": 68.9, "Ta": 13.37, "Zr": 17.73}, "how_its_cells_were_made": "The learned potential PET-MAD-S 1.6 cooled 6 melts of about 102 atoms (starting temperature 3700 to 4500 K) at 81 to 99 K/ps, with its pressure corrected to DFT's, to 45% of their starting temperature, and then to 300 K in a few ps. VASP, in r²SCAN+rVV10 without spin, then relaxed each glass's atoms and volume at 0 K. Springs kept the hot anions from pairing. So fast a quench leaves more disorder than a real glass has, and the composition may really crystallise or unmix.", "cell": "Number 4 of 6. One cell's values scatter about the glass's.", "atoms_in_the_cell": {"O": 66, "Ta": 12, "Zr": 18}, "structure": {"method": "A learned potential's quench, last relaxed in r²SCAN+rVV10 by our DFT code.", "cubic_cell_side_angstrom": 10.716, "positions_angstrom": {"O": [[4.4, 1.34, 2.61], [3.77, 1.04, 0.06], [6.57, 3.27, 4.94], [9.92, 8.25, 0.18], [2.29, 9.22, 6.12], [10.08, 2.96, 4.77], [9.71, 1.28, 7.13], [1.27, 6.85, 1.37], [2.44, 9.27, 1.11], [7.62, 2.72, 7.96], [6.88, 5.91, 4.25], [0.76, 6.71, 6.31], [4.61, 9.98, 5.63], [2.58, 7.75, 3.56], [4.66, 6.08, 1.89], [1.82, 4.13, 1.51], [1.8, 3.85, 6.31], [1.65, 1.56, 1.45], [1.2, 0.63, 4.01], [1.64, 4.93, 4.11], [8.02, 7.86, 2.43], [0.18, 9.39, 7.64], [7.12, 5.24, 1.96], [9.9, 2.48, 10.53], [3.37, 7.14, 7.02], [6.84, 2.75, 0.17], [1.36, 1.09, 6.54], [9.27, 10.68, 9.24], [9.76, 5.65, 3.67], [7.91, 9.61, 7.38], [6.73, 0.9, 6.34], [4.38, 3.48, 0.47], [7.54, 8.33, 9.79], [5.94, 7.59, 6.56], [9.79, 0.49, 2.03], [4.13, 2.17, 5.33], [8.67, 6.83, 7.58], [7.51, 10.57, 1.23], [8.1, 8.22, 5.09], [8.65, 4.95, 5.75], [6.7, 0.52, 9.45], [1.59, 2.31, 8.94], [0.54, 4.69, 9.84], [7.29, 2.31, 2.81], [6.64, 5.18, 7.19], [0.96, 10.13, 10.26], [4.61, 1.59, 7.84], [5.81, 8.38, 1.32], [2.59, 10.65, 8.42], [9.43, 3.31, 2.16], [5.49, 8.1, 4.0], [3.67, 3.71, 3.18], [7.88, 5.05, 9.87], [5.39, 3.87, 8.89], [3.92, 5.86, 4.58], [9.78, 5.5, 0.93], [9.29, 0.04, 4.74], [4.36, 4.4, 6.57], [4.83, 9.47, 9.75], [2.92, 5.11, 8.66], [0.34, 7.27, 8.94], [6.8, 10.45, 3.9], [5.35, 6.35, 9.84], [10.48, 8.87, 2.85], [10.41, 4.35, 7.47], [2.52, 8.21, 9.32]], "Ta": [[7.99, 0.74, 7.95], [3.26, 4.12, 5.04], [7.52, 6.63, 5.95], [3.26, 2.55, 1.67], [6.5, 9.47, 10.7], [1.45, 4.04, 8.35], [10.59, 1.24, 5.26], [1.05, 8.06, 10.64], [3.11, 10.07, 10.17], [6.17, 6.99, 2.65], [1.6, 7.95, 7.41], [0.02, 3.93, 0.8]], "Zr": [[3.32, 0.53, 6.57], [6.62, 9.54, 5.74], [0.96, 10.53, 2.23], [8.42, 1.84, 1.07], [9.28, 8.45, 8.73], [9.84, 6.98, 2.2], [5.83, 3.03, 6.83], [5.85, 1.53, 3.97], [2.76, 5.96, 2.67], [6.14, 4.84, 0.14], [3.75, 7.97, 5.12], [8.59, 9.83, 3.02], [8.47, 4.67, 8.11], [4.74, 5.91, 8.05], [0.49, 0.57, 8.52], [0.05, 4.94, 5.44], [5.25, 2.09, 9.77], [8.05, 4.16, 3.66]]}}, "density": {"method": "The volume that VASP's r²SCAN+rVV10 gave after the learned potential's quench.", "known_error": "It was 4% from the measured density (root mean square) in 45 oxide glasses and dense films.", "g_per_cm3": 6.57}, "thermal_conductivity": {"method": "Calculated by the harmonic theory of Allen and Feldman, in r²SCAN+rVV10 without spin, by our plane-wave PAW DFT code. That relaxed the cell's atoms again at its volume, to 0.003 eV/Å, and found its force constants by perturbation theory, at 500 eV and Γ. They were interpolated to 4×4×4 wavevectors, with the long-ranged forces of the Born charges. A mode's diffusivity sums its couplings to the others by the heat flux, and we gave that sum's delta function a Gaussian's standard deviation of 1.2 meV, which is four spacings of the lower half of the modes. The modes have Bose–Einstein statistics, and the structure is frozen at every temperature. Anharmonicity, the long free paths of sound waves, any electrons' heat and a film's interfaces are left out.", "known_error": "It usually reads low, and it failed its check on films. For about 55 bulk oxide glasses at room temperature, it gave a median 0.8 of the measured value, and 0.65 to 1.1 for eight in ten. About a quarter of those were measured as diffusivities, which we multiplied by our own heat capacities. For 19 oxide and nitride films the median was 0.8 too, but that range was 0.5 to 1.6, and it predicted the changes between one laboratory's films no better than assuming none. In–Zn and In–Ga–Zn oxides read 0.45 to 0.75, and no oxide of Hf or Zr could be checked. Other temperatures are nearly unchecked, and the cold values can be much lower still, as Si₃N₄'s was at 100 K.", "at_300_k_w_per_m_k": 0.834, "along_x_y_and_z_at_300_k_w_per_m_k": [0.882, 0.792, 0.826], "by_temperature_w_per_m_k": {"100 K": 0.399, "150 K": 0.56, "200 K": 0.681, "250 K": 0.769, "300 K": 0.834, "400 K": 0.915, "500 K": 0.962, "600 K": 0.99}}, "dielectric_response": {"method": "Perturbation theory in r²SCAN+rVV10 by our DFT code, on a shifted 2×2×2 mesh, with the ions' part from the harmonic modes at Γ. One soft mode can dominate that part in a cell.", "known_error": "These weren't themselves checked against measurements. In 356 oxide cells both constants were a median 2% above those of a method in VASP, whose static constant erred by about 25% against measured oxides. That one was 1.6 to 1.8 times too high for five of nine films with much La or Zr, and only 0.4 to 0.6 of the four highest measured constants, those of Nb₂O₅, SrTa₂O₆, LaLuO₃ and a bismuth borate.", "electronic_dielectric_constant": 4.56, "static_dielectric_constant": 19.4, "mean_born_charges_e": {"O": -2.52, "Ta": 5.91, "Zr": 5.29}}, "run_times": ["r²SCAN+rVV10 relaxation, perturbation theory with a field and Allen–Feldman sums in our DFT code (96 atoms): 513 s on 16 vCPUs (AMD EPYC)."]}